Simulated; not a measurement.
{"compound": "Zr(C11H23N2)(C5Me5)(Me)2", "formula": "C23H44N2Zr", "g_per_mol": 439.8, "ligands_with_charges_guessed_from_their_bond_lengths": {"C11H23N2": "CCN=C([N-]C(C)(C)C)C(C)(C)C, bound by 2 N", "C5Me5": "Cc1c(C)c(C)[c-](C)c1C, bound by 5 C", "Me": "[CH3-], bound by 1 C"}, "crystal": "The start is a measured structure (at 193 K, 2004, doi:10.1021/om049835z; COD 4063034). Some of its sites were disordered, and only one of each was kept. As it's used here, it's in P2_1/c and is made of molecules, with 4 C23H44N2Zr in a primitive cell.", "method": "Plane-wave PAW DFT in VASP 6.6.1, at 520 eV, without spin–orbit coupling. rev-vdW-DF2 relaxed the crystal, with its cell and in its starting symmetry unless a mode at Γ proved clearly unstable, and the free molecule. r²SCAN-D4, r²SCAN+rVV10 and, in all but the dearest crystals, PBE0-D4 are single points on those structures. The compound is taken to stay this crystal and to evaporate whole: melting, other crystal forms, the loss of a ligand and decomposition weren't calculated, so a value doesn't show that it can be sublimed. Each molecule is in a cube that keeps it over 9 Å from its images, with a dipole correction. The crystal's k-mesh is 2×2×1 for its energies, in a primitive cell of 8.7×10.0×27.5 Å, and repeats over at least 10.5 Å for its relaxation. PBE0's exact exchange is cut off at 7 Å in both phases. No larger or smaller molecule was tried in the vapour. Its vibrations weren't calculated, so it has no vapour pressure, and the crystal's stability is untested.", "known_errors": ["In a check against measurements, rev-vdW-DF2 met our marks for enthalpies and temperatures, but missed our mark for changes between like compounds. They're mostly halides, carbonyls, cyclopentadienyls and β-diketonates, with no amide or alkoxide. Some vibrations, single points and gases' shapes were redone after its first scores.", "On 69 measured crystals the enthalpy's mean error was 13% in rev-vdW-DF2, 13% in r²SCAN-D4, 19% in r²SCAN+rVV10 and 11% in PBE0-D4, with biases of +8%, +3%, +17% and +3%. Part of that is the measurements', as two of one compound differ by 13% on average, in the 39 that have several. In rev-vdW-DF2 the change between 92 like pairs was off by 14 kJ/mol (81% of its mean size), with the right sign in 40 of the 53 changes of 10 kJ/mol or more.", "On 29, the kelvins at which a measured pressure is reached were off by 8%, 12%, 8% and 12%, in that order of methods, and the pressures by a mean 1.0, 1.6, 1.0 and 1.7 powers of ten. For the 16 metal-organics, hypothetical packings included, log10 of the calculated pressure over the measured one averaged +1.2, +1.9, +0.1 and +2.4, and 9 M(acac)3's entropies of sublimation were 12 to 20% too high, which r²SCAN+rVV10's high enthalpies offset.", "Hypothetical packings were off by 24% in 25 enthalpies and 15% in 6 temperatures, in rev-vdW-DF2. The worst temperature, ZrBr4's, was off by -44%.", "A second DFT program, our DFT code, repeated 44 early crystals' static energies on the same structures. It differed by a mean 1.5% in r²SCAN+rVV10, but was always lower in rev-vdW-DF2: by 4 to 7% for compounds with carbon, and by up to 18% for halides.", "In small crystals, 680 eV (six tested) or finer grids (five) moved the static energies by 0.6% at most. Another 3 Å on the least vacuum and the mesh's least repeat (eleven) moved them by up to 0.3%, or 2% in SbI3. A larger cell for the vibrations moved six crystals' entropies by up to 1.6%, and their lowest optical modes by up to 7%, but in 39 whose first cell had forces of over 0.04 eV/Å it moved the entropy by up to 6%, and in 17 of those a low mode by 10 to 58%. ", "For a random 30 early molecules of over 35 atoms, a longer search of the gas's shapes, from another seed, gained at most 0.6 kJ/mol (0.3% of the static energy). "], "spin": {"net_unpaired_electrons": "0", "about": "No other spin of the crystal's own molecule was calculated."}, "sublimation": [{"change": "Zr(C11H23N2)(C5Me5)(Me)2, crystal → Zr(C11H23N2)(C5Me5)(Me)2, gas", "static_energy_kJ_per_mol": {"rev-vdW-DF2": 136.5, "r²SCAN-D4": 116.3, "r²SCAN+rVV10": 140.1, "PBE0-D4": 107.7, "range": "32.4 kJ/mol, 26% of their mean size"}, "enthalpy_at_298_K_kJ_per_mol_guessed_as_2RT_less": {"rev-vdW-DF2": 131.5, "r²SCAN-D4": 111.4, "r²SCAN+rVV10": 135.1, "PBE0-D4": 102.8, "range": "32.3 kJ/mol, 27% of their mean size"}}], "parts_of_the_first_static_energy_kJ_per_mol": {"parting_the_rigid_molecules_in_rev-vdW-DF2": 140.2, "their_relaxing_in_the_gas_in_rev-vdW-DF2": -3.7, "the_D4_term_of_r²SCAN-D4": 81.6, "the_D4_term_of_PBE0-D4": 125.3}, "in_rev-vdW-DF2": {"mean_bonds_Å": {"measured": {"Zr–N": 2.274, "Zr–C": 2.489}, "relaxed_crystal": {"Zr–N": 2.281, "Zr–C": 2.488}, "gas": {"Zr–N": 2.286, "Zr–C": 2.484}}, "crystal": {"density_g_per_cm3": 1.236, "short_contacts_between_molecules_Å": {"C···H": 2.7, "H···H": 2.14, "C···C": 3.57}, "space_group": "P2_1/c", "hall_symbol": "-P 2ybc", "cell_Å_and_degrees": [8.721, 9.963, 27.526, 90.0, 98.631, 90.0], "fractional_sites": "Zr 0.5591 0.2275 0.1349; N 0.7120 0.1501 0.0783; N 0.7456 0.3531 0.1107; C 0.8290 0.9446 0.0508; C 0.8760 0.4185 0.1907; C 0.8232 0.5974 0.1281; C 0.0251 0.4164 0.1218; C 0.7920 0.4836 0.0155; C 0.8843 0.2591 0.9931; C 0.5964 0.3182 0.9861; C 0.6941 0.2150 0.2655; C 0.3327 0.2312 0.2372; C 0.8230 0.9969 0.1947; C 0.2259 0.0151 0.1535; C 0.5239 0.8656 0.1296; C 0.6900 0.0403 0.0430; C 0.8643 0.4475 0.1353; C 0.7594 0.3324 0.0172; C 0.3533 0.2040 0.0747; C 0.4687 0.4278 0.1606; C 0.7484 0.2776 0.0696; C 0.6026 0.1417 0.2232; C 0.4375 0.1491 0.2107; C 0.6576 0.0408 0.1931; C 0.3899 0.0513 0.1737; C 0.5254 0.9848 0.1627; H 0.9364 0.9977 0.0457; H 0.8105 0.8614 0.0242; H 0.8468 0.9022 0.0881; H 0.7650 0.4381 0.2037; H 0.9658 0.4821 0.2117; H 0.9081 0.3126 0.1980; H 0.7031 0.6144 0.1343; H 0.8359 0.6351 0.0915; H 0.9004 0.6579 0.1551; H 0.1126 0.4821 0.1429; H 0.0329 0.4305 0.0827; H 0.0567 0.3114 0.1313; H 0.7099 0.5406 0.0340; H 0.9103 0.5115 0.0315; H 0.7760 0.5152 0.9766; H 0.8920 0.3060 0.9572; H 0.8603 0.1521 0.9864; H 0.9992 0.2676 0.0159; H 0.5480 0.2165 0.9844; H 0.6022 0.3522 0.9483; H 0.5144 0.3839 0.0015; H 0.8189 0.2182 0.2631; H 0.6807 0.1635 0.3002; H 0.6531 0.3189 0.2682; H 0.2213 0.2528 0.2139; H 0.3854 0.3279 0.2499; H 0.3060 0.1770 0.2701; H 0.8454 0.9005 0.2143; H 0.9043 0.0710 0.2138; H 0.8536 0.9843 0.1576; H 0.1473 0.1019 0.1525; H 0.2155 0.9751 0.1158; H 0.1806 0.9375 0.1762; H 0.6368 0.8484 0.1176; H 0.4952 0.7735 0.1488; H 0.4356 0.8753 0.0967; H 0.6712 0.0725 0.0044; H 0.5844 0.9850 0.0486; H 0.3643 0.2787 0.0457; H 0.2416 0.2215 0.0878; H 0.3483 0.1034 0.0575; H 0.4765 0.5065 0.1327; H 0.3444 0.4098 0.1620; H 0.5185 0.4685 0.1969"}, "gas": {"Zr(C11H23N2)(C5Me5)(Me)2": {"search": "The learned potential OrbMol-v2 relaxed 40 shaken starts, with any groups turned, and no other isomer tried. DFT relaxed the shape that it has in the crystal's start, and the potential's lowest. They ended within 0.3 kJ/mol. One ring was then turned halfway to its next atom and it was relaxed again, which gained under 0.3 kJ/mol, if anything.", "ligand_atoms_at_bonding_distance": "Zr has 7 C and 2 N", "dipole_D": 2.84, "structure_Å": "Zr -0.763 -0.034 -0.007; N 1.295 -0.504 -1.021; N 0.904 1.445 -0.054; C 2.881 -2.325 -1.432; C 0.895 2.003 2.284; C 1.032 3.886 0.691; C 2.990 2.280 1.016; C 2.213 3.041 -2.226; C 3.594 1.005 -2.586; C 1.244 1.258 -3.558; C 0.947 -1.994 2.393; C -1.434 -0.124 3.561; C -0.288 -3.635 -0.035; C -3.948 -0.498 1.723; C -3.263 -2.700 -0.478; C 1.694 -1.524 -1.980; C 1.462 2.422 0.915; C 2.159 1.510 -2.330; C -1.679 -0.390 -2.043; C -2.110 1.790 0.321; C 1.517 0.814 -1.092; C -0.415 -1.780 1.798; C -1.445 -0.922 2.292; C -0.946 -2.495 0.678; C -2.600 -1.096 1.465; C -2.295 -2.080 0.480; H 2.652 -2.742 -0.442; H 3.769 -1.684 -1.323; H 3.132 -3.155 -2.111; H -0.201 2.072 2.282; H 1.281 2.656 3.083; H 1.188 0.966 2.510; H -0.054 3.935 0.525; H 1.538 4.362 -0.155; H 1.265 4.478 1.591; H 3.513 2.574 0.097; H 3.255 1.234 1.241; H 3.371 2.914 1.833; H 1.223 3.454 -1.994; H 2.935 3.404 -1.484; H 2.526 3.442 -3.203; H 4.041 1.589 -3.406; H 3.640 -0.053 -2.870; H 4.224 1.143 -1.693; H 1.001 0.207 -3.745; H 1.739 1.661 -4.456; H 0.293 1.798 -3.429; H 1.031 -3.003 2.833; H 1.156 -1.272 3.195; H 1.748 -1.894 1.642; H -1.907 0.862 3.438; H -0.419 0.037 3.947; H -2.002 -0.657 4.345; H -0.640 -4.598 0.379; H 0.804 -3.616 0.075; H -0.524 -3.650 -1.111; H -3.874 0.497 2.183; H -4.534 -0.392 0.798; H -4.531 -1.139 2.410; H -2.777 -3.009 -1.415; H -3.725 -3.600 -0.034; H -4.079 -2.011 -0.741; H 1.959 -1.139 -2.975; H 0.840 -2.205 -2.132; H -1.389 0.470 -2.674; H -2.781 -0.411 -2.002; H -1.347 -1.310 -2.557; H -1.773 2.621 -0.323; H -3.118 1.494 -0.027; H -2.234 2.191 1.343"}}}, "run_times": ["r²SCAN single point on a molecule, to choose its spin, in VASP (70 atoms): 48 s on 32 vCPUs (AMD EPYC).", "rev-vdW-DF2 relaxation of a crystal and its cell in VASP (280 atoms): 3,996 s on 32 vCPUs (AMD EPYC).", "single points on a crystal, up to r²SCAN+rVV10, in VASP (280 atoms): 844 s on 32 vCPUs (AMD EPYC).", "single points on a crystal, up to PBE0, in VASP (280 atoms): 5,436 s on 32 vCPUs (AMD EPYC).", "rev-vdW-DF2 single point on a molecule in its crystal's shape, in VASP (70 atoms): 108 s on 32 vCPUs (AMD EPYC).", "a search of a molecule's shapes, with the learned potential OrbMol-v2 (70 atoms): 530 s on 8 vCPUs (AMD EPYC).", "rev-vdW-DF2 relaxation of a molecule in VASP, 3 runs (70 atoms): 619 to 2,579 s each on 32 vCPUs (AMD EPYC, Intel Xeon).", "single points on a molecule, up to r²SCAN+rVV10, in VASP (70 atoms): 458 s on 32 vCPUs (Intel Xeon).", "single points on a molecule, up to PBE0, in VASP (70 atoms): 378 s on 32 vCPUs (AMD EPYC)."]}